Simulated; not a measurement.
{"material": "amorphous Si₅₉B₄₁ oxide", "nominal_atomic_percent": {"B": 14.67, "O": 64.22, "Si": 21.11}, "how_its_cells_were_made": "The learned potential PET-MAD-S 1.6 cooled 6 melts of about 100 atoms (starting temperature 4300 to 4500 K) at 120 K/ps, with its pressure corrected to DFT's, to 45% of their starting temperature, and then to 300 K in a few ps. VASP, in r²SCAN+rVV10 without spin, then relaxed each glass's atoms and volume at 0 K. Springs kept the hot anions from pairing. So fast a quench leaves more disorder than a real glass has, and the composition may really crystallise or unmix.", "cell": "Number 6 of 6. One cell's values scatter about the glass's.", "atoms_in_the_cell": {"B": 16, "O": 66, "Si": 21}, "structure": {"method": "A learned potential's quench, last relaxed in r²SCAN+rVV10 by our DFT code.", "cubic_cell_side_angstrom": 11.687, "positions_angstrom": {"B": [[8.83, 0.98, 5.96], [4.59, 3.48, 5.54], [10.35, 3.89, 10.91], [3.97, 10.66, 1.15], [3.61, 6.56, 2.6], [8.95, 9.88, 3.58], [1.48, 9.05, 0.6], [11.11, 1.45, 6.68], [5.72, 2.55, 0.69], [1.15, 0.02, 7.97], [10.19, 0.32, 0.51], [4.31, 3.79, 7.96], [7.61, 7.35, 8.87], [3.21, 10.36, 7.56], [3.52, 5.67, 4.98], [0.9, 6.19, 9.12]], "O": [[9.97, 4.05, 3.85], [6.64, 8.33, 9.09], [11.26, 2.53, 5.83], [2.13, 5.15, 11.45], [0.07, 6.89, 9.95], [1.96, 7.84, 0.14], [5.39, 11.15, 4.81], [1.67, 9.34, 1.94], [6.95, 1.14, 3.49], [3.37, 4.77, 7.93], [5.07, 8.58, 4.44], [8.81, 2.12, 5.19], [4.93, 9.85, 1.74], [0.06, 6.24, 0.89], [6.47, 8.35, 6.59], [4.88, 3.25, 6.86], [1.73, 6.86, 8.26], [3.6, 4.32, 5.14], [0.88, 11.19, 9.2], [3.71, 10.64, 11.5], [10.52, 9.6, 9.71], [9.97, 5.2, 10.91], [2.87, 6.46, 5.91], [6.97, 7.99, 1.87], [9.94, 0.7, 6.72], [0.94, 4.82, 9.17], [9.36, 2.96, 10.74], [7.08, 6.3, 8.2], [11.64, 3.48, 11.14], [5.84, 10.7, 10.04], [2.38, 6.15, 2.19], [2.17, 11.19, 7.22], [9.05, 1.02, 0.77], [3.55, 10.11, 8.87], [10.72, 1.55, 3.45], [0.88, 11.38, 3.47], [9.99, 10.72, 3.91], [5.68, 8.43, 11.42], [3.96, 9.79, 6.57], [7.76, 0.14, 5.88], [0.82, 9.9, 11.46], [4.35, 7.14, 8.08], [2.34, 2.79, 10.29], [6.93, 2.4, 0.06], [9.21, 8.62, 3.09], [10.71, 0.15, 10.95], [3.95, 0.85, 9.68], [4.03, 6.24, 3.84], [7.65, 10.27, 3.77], [5.59, 2.79, 2.02], [8.09, 9.54, 10.83], [8.89, 7.56, 9.23], [9.92, 7.8, 11.57], [0.47, 1.09, 7.46], [8.72, 6.01, 2.49], [7.37, 7.18, 4.31], [4.56, 2.47, 11.67], [4.69, 3.3, 9.18], [7.36, 3.9, 3.56], [2.97, 10.06, 4.17], [10.84, 11.4, 1.54], [5.28, 2.74, 4.64], [8.88, 3.56, 1.49], [4.43, 7.23, 1.73], [5.58, 6.25, 5.98], [3.16, 11.43, 1.95]], "Si": [[5.83, 7.07, 7.43], [11.02, 0.0, 3.11], [5.5, 8.37, 1.33], [8.73, 4.42, 2.86], [4.34, 9.92, 5.0], [3.06, 6.3, 7.52], [2.14, 10.57, 2.9], [10.23, 2.62, 4.57], [4.24, 11.0, 10.02], [6.92, 11.55, 4.5], [11.61, 10.63, 10.35], [8.52, 2.48, 0.34], [8.09, 7.45, 2.9], [3.9, 2.37, 10.22], [9.37, 8.68, 10.32], [6.33, 2.64, 3.45], [6.11, 7.6, 5.18], [6.55, 9.3, 10.38], [1.68, 6.36, 0.76], [10.84, 6.51, 11.26], [1.36, 4.04, 10.53]]}}, "density": {"method": "The volume that VASP's r²SCAN+rVV10 gave after the learned potential's quench.", "known_error": "It was 4% from the measured density (root mean square) in 45 oxide glasses and dense films.", "caution": "Some of these results are doubtful; see the notes after them.", "g_per_cm3": 1.89, "notes_on_the_results": {"caution": ["In this cell, 12% of the volume lies over 2.2 Å from any atom, where another cell of this glass has 4%. Such holes can put the density, the conductivity and the dielectric constants far under a dense film's."]}}, "thermal_conductivity": {"method": "Calculated by the harmonic theory of Allen and Feldman, in r²SCAN+rVV10 without spin, by our plane-wave PAW DFT code. That relaxed the cell's atoms again at its volume, to 0.003 eV/Å, and found its force constants by perturbation theory, at 500 eV and Γ. They were interpolated to 4×4×4 wavevectors, with the long-ranged forces of the Born charges. A mode's diffusivity sums its couplings to the others by the heat flux, and we gave that sum's delta function a Gaussian's standard deviation of 1.7 meV, which is four spacings of the lower half of the modes. The modes have Bose–Einstein statistics, and the structure is frozen at every temperature. Anharmonicity, the long free paths of sound waves, any electrons' heat and a film's interfaces are left out.", "known_error": "It usually reads low, and it failed its check on films. For about 55 bulk oxide glasses at room temperature, it gave a median 0.8 of the measured value, and 0.65 to 1.1 for eight in ten. About a quarter of those were measured as diffusivities, which we multiplied by our own heat capacities. For 19 oxide and nitride films the median was 0.8 too, but that range was 0.5 to 1.6, and it predicted the changes between one laboratory's films no better than assuming none. In–Zn and In–Ga–Zn oxides read 0.45 to 0.75, and no oxide of Hf or Zr could be checked. Other temperatures are nearly unchecked, and the cold values can be much lower still, as Si₃N₄'s was at 100 K.", "at_300_k_w_per_m_k": 0.651, "along_x_y_and_z_at_300_k_w_per_m_k": [0.706, 0.556, 0.691], "by_temperature_w_per_m_k": {"100 K": 0.33, "150 K": 0.449, "200 K": 0.535, "250 K": 0.6, "300 K": 0.651, "400 K": 0.725, "500 K": 0.776, "600 K": 0.811}}, "dielectric_response": {"method": "Perturbation theory in r²SCAN+rVV10 by our DFT code, on a shifted 2×2×2 mesh, with the ions' part from the harmonic modes at Γ. One soft mode can dominate that part in a cell.", "known_error": "These weren't themselves checked against measurements. In 356 oxide cells both constants were a median 2% above those of a method in VASP, whose static constant erred by about 25% against measured oxides. That one was 1.6 to 1.8 times too high for five of nine films with much La or Zr, and only 0.4 to 0.6 of the four highest measured constants, those of Nb₂O₅, SrTa₂O₆, LaLuO₃ and a bismuth borate.", "electronic_dielectric_constant": 2.01, "static_dielectric_constant": 3.48, "mean_born_charges_e": {"B": 2.2, "O": -1.54, "Si": 3.17}}, "run_times": ["r²SCAN+rVV10 relaxation, perturbation theory with a field and Allen–Feldman sums in our DFT code (103 atoms): 758 s on 16 vCPUs (AMD EPYC)."]}